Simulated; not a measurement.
{"formula": "K2UBr6", "space_group": "P-31m", "property": "effective masses", "method": {"name": "r²SCAN+rVV10 without spin–orbit coupling or phonons, as the bare bands' conductivity masses, averaged over each edge's carriers at 300 K", "program": "The DFT code and BoltzTraP2 26.3.1"}, "notes": ["A carrier's mass is the harmonic mean over directions.", "The distance to the next band is the least at one k-point, among the states within 0.1 eV of the edge.", "A density-of-states mass is that of one band with both spins which would hold as many carriers.", "The moments are held in their order, which a real crystal may have lost at 300 K. Another order, even of nearly the same energy, can halve or double a heavy mass.", "In reality an actinide's 5f bands are much changed by spin–orbit coupling and by correlation, which are left out, so the figures for any edge that is made of them are only a rough guide.", "Coordinates of k are in the reciprocal axes of the conventional cell.", "The remaining notes are on the crystal's structure and ground state.", "A partly filled 5f shell has several states in r²SCAN, and a calculation can end in one that is up to 0.1 eV per atom above the lowest, with another gap and another ranking of the magnetic orders.", "The ground state's moments on uranium are the spins alone, without the orbital moments that spin–orbit coupling brings. The real moments on uranium, and their order, may be quite different, or they may vanish.", "r²SCAN puts the filled 5f levels of uranium too high and the empty ones too low, so the real gap may be much wider than r²SCAN's, as it was by 1.5 to 2 eV in our tests of three dioxides.", "The ground state's two gaps alone don't show whether spin–orbit coupling has inverted the bands.", "With spin–orbit coupling a gap in r²SCAN+rVV10 is usually too narrow, unless the bands are inverted, so it needn't be nearer the real one than the gap without.", "r²SCAN+rVV10 can choose the wrong magnetic order, or give one to a crystal that really has none."], "caution": "Some of these results are doubtful; see the notes after them.", "values": {"electron_mass_mₑ": 17, "electron_masses_by_direction_mₑ": {"in the ab plane": 19, "along c": 14}, "electron_density_of_states_mass_mₑ": 9.6, "effective_density_of_conduction_states_at_300_K_per_cm3": 7.5e+20, "conduction_bottom_at": "M", "distance_to_the_next_conduction_band_of_its_spin_eV": 0.0, "distance_to_the_conduction_bottom_of_the_other_spin_eV": 0.88, "hole_mass_mₑ": 31, "hole_masses_by_direction_mₑ": {"in the ab plane": 50, "along c": 18}, "hole_density_of_states_mass_mₑ": 11, "effective_density_of_valence_states_at_300_K_per_cm3": 8.7e+20, "valence_top_at": "near k = (0.33, 0.33, 0.49)", "distance_to_the_next_valence_band_of_its_spin_eV": 0.0, "distance_to_the_valence_top_of_the_other_spin_eV": 1.57}, "structure": {"cell": {"a": 7.924, "c": 6.39}, "sites": [["K", "2c", "1/3", "2/3", 0], ["U", "1a", 0, 0, 0], ["Br", "6k", 0.2883, 0, 0.2508]], "relaxed_in": "r²SCAN+rVV10", "starting_structure": "a calculated one, made by putting other elements into a structure from the Materials Project or the Crystallography Open Database and relaxing it with the learned potential PET-OMat"}, "ground_state": {"method": "r²SCAN+rVV10", "program": "dft", "energy_above_hull_meV_per_atom": 49, "magnetic_order": "ferromagnetic", "kind_of_order_is_decided_in_this_method": false}, "notes_on_the_results": {"notes": ["Spin–orbit coupling, which is left out, takes much of r²SCAN+rVV10's gap, so the real masses may be far from these, and even several times lighter.", "The gap of these bands, 1.04 eV, is well under HSE06's, 3.10, so their edges may be other states than the real ones, or have other shapes.", "The remaining notes are on the crystal's structure and ground state.", "The crystal lies 49 meV per atom above another structure of this formula, one from Alexandria in space group P2_1/c.", "The magnetic order is undecided, since the lowest states are too close to rank with confidence.", "The gap depends on the order: in r²SCAN+rVV10 and on the same k-points, another state, with opposed spins and no net moment, has a gap that is 0.06 eV wider."], "on_the_method": {"known_error": "We have no test on magnets or on bands as narrow as its electrons' and holes', whose masses depend strongly on the functional, and whose real carriers often hop as small polarons."}}, "run_times": {"this_property": ["r²SCAN+rVV10 single point with band energies, 5 runs (9 atoms, 192 k-points, spin-polarised): from 11 s (bands at 32 k-points) to 28 s (bands at 320 k-points) on 16 vCPUs (AMD EPYC), summing to 93 s.", "BoltzTraP2, band interpolation and Boltzmann transport (9 atoms, 4 bands, 66 irreducible k-points): 3 s on 4 vCPUs (AMD EPYC).", "Together these used 25 vCPU-minutes."]}}